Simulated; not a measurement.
{"film": "amorphous In–Ga–Zn oxide (In:Ga:Zn = 3:1:2)", "defect": "one added O", "series": "Added O atoms in amorphous In–Ga–Zn oxide (In:Ga:Zn = 3:1:2), from site to site", "method": "Plane-wave PAW DFT in our DFT code, at the one k-point (¼, ¼, ¼) and at the film's own fixed lattice. r²SCAN found the structures, with the middle of a smooth cutoff at 330 eV in the searches and then at 540 eV. HSE06, DD-PBE0 and HISS are single points at those structures, at 510 eV. DD-PBE0 has 1/ε∞ = 0.26 of exact exchange, by the film's calculated ε∞, and HISS is a double range-separated hybrid. An even number of electrons was relaxed without spin, and then tested for a lower magnetic state in r²SCAN, but in the hybrids only at a peroxide's saddles with a narrow gap. \"HSE06, relaxed\" is no single point, but has each structure converged again in HSE06. At each charge DFT relaxed starting structures about the site. Where a first round of those gave a form of the wanted sort, with an even number of electrons, a learned potential proposed more. The lowest form of that sort was taken, which needn't be the lowest in the cell. Where hops were searched, it then settled, step by step, into any lower minimum that it reaches with its charge kept, either over less than 0.2 eV or, if that minimum is no hop away, by a way no higher than its lowest hop. The film wasn't annealed about it. At −2 the added O is an oxide ion like the rest, and is taken to be the one that is left over when all O are matched to the perfect film's sites by the least movement. At 0 two O are bonded, as a peroxide. The first starts lay within about 3.5 Å of the chosen O, and were followed wherever they relaxed to. The charge −1, which has one hole within 4.2 Å of the added O, was searched from their forms. A single hole counts as trapped if two atoms have at least 0.45 of its spin in r²SCAN, by Hirshfeld's moments. r²SCAN tends to spread a hole, and to distort the film too little about it. It may find none where a hybrid would, and the hybrids' single points may bind one too weakly. That, or a missed form, would make the correlation energy U too low. So a hole was also relaxed in HSE06 directly, with the metals pushed back from one O near the defect, and the spin set there. It began from r²SCAN's lowest minimum, or from the form with no hole, and r²SCAN's starts may include its result. In \"HSE06, relaxed\", levels and comparisons between sites take the lower of the two forms, unless that hole went over 4.2 Å away. Where it's over 0.1 eV the lower, those comparisons leave out the other methods' values that involve this charge, as a film's means always do. They leave out those values in every method where HSE06's hole didn't stay at the defect, and r²SCAN's lies over 0.2 eV above one that spread or went elsewhere. A formation energy has the Fermi level at the same method's conduction edge, counts O from ½O₂ at rest, and has Kumagai and Oba's correction for a charge's images. A level (q/q′) is the Fermi level at which those charges' lowest forms tie. Unless they say otherwise, levels are counted from the same method's conduction edge in the perfect cell, with its atoms at rest, so a positive one is in the band. The valence edge is that cell's highest filled level, and a level under it means that the holes would rather be in the band. Two charges' forms may lie at different places, and what is calculated from both then includes the energy of that move. The edges are from a 2×2×2 mesh through Γ. Electrons that spread over more than a quarter of the atoms are the band's, and give no value. Atoms' charges and spins, lengths and harmonic wavenumbers are r²SCAN's, the last with all but the defect's own atoms held. A free energy adds the ideal gases, those atoms' modes and an O₂'s spin states, less the chosen O's three modes for each O of the film that those atoms include or replace, and no other change in the film's vibrations or edges. To see whether the glass itself had relaxed, each of r²SCAN's forms was undone and relaxed, which can miss a gain. A form one hop away wasn't, and may include one. It's the end of a hop that was recorded, and others may end lower. In, Ga and Zn count as bonded to O, F or N within 2.65, 2.35 and 2.5 Å, and to Cl within 0.35 more. Two anions are bonded within 2.1 Å, or 2.3 with Cl. A metal's count of O leaves out an added O₂. Its bond to O is broken or made if it passes that length by 0.15 Å on both sides. Coordinates are in Å from the middle of the defect's anions, or from the O that has most of a lone hole, as are a form's distances to the chosen site and to other forms. The film's change leaves out any atom that is added or taken out, with its bonds.", "film's_making": "The film is modelled by 7 cubic, periodic and stoichiometric cells of 168 atoms, with no surface and no hydrogen of their own. A learned potential cooled each from a melt, at 10 K/ps from 1,900 to 700 K, at no pressure. 1 more of this film's cells was dropped for beginning to crystallise. r²SCAN relaxed the cells to zero pressure, though a cube keeps a shear stress of about 1 GPa, and aged them: it put a vacancy (neutral, and +2) or a proton at each O, or a hydride beside each metal atom, relaxed, undid that and relaxed again, and kept any form that was over 0.04 eV lower with no O–O or metal–metal bond. A wider search can still find lower ones. A sputtered or ALD film isn't made so, and its structure may differ.", "known_errors": "At 30 sites of ten such defects in three compositions, r²SCAN's search was repeated with up to twice the starts and other random shakes. Of their 55 forms, 51 kept their energy within 0.05 eV. The other four differed by 0.3 to 0.5 eV (20 to 35% of r²SCAN's mean gap), two each way, so a search can miss a lower form. In cells four times as large, relaxed again in r²SCAN at the lower cutoff and with no new search, 55 formation energies moved by 0.13 eV, and 39 levels by 0.12 (root mean squares; both about 9% of that gap). Those of charged added O, of two holes and of two trapped electrons moved by up to 0.5. At the same structures, 16 r²SCAN levels differed in VASP by 0.04 eV, and 47 formation energies by 0.08 (root mean squares; 3 and 6% of that gap). From each method's conduction edge, 27 two-electron levels of added O, and of N, F or Cl in an O's place, lay on average 0.60 eV higher in r²SCAN than in the RPA with G₀W₀'s edge, and 0.42 higher in HSE06 (20 and 14% of G₀W₀'s gap). DD-PBE0's and HISS's differed from the RPA's by 2 and 4% of it (root mean squares).", "lab_check": "No energy or level of this defect in an amorphous film was compared with a measurement, so those and their trends with composition are unchecked. We found no sound measured energy of a peroxide of In, Ga or Zn. In crystals, the enthalpies of making Li₂O₂, SrO₂ and BaO₂ from their metals' oxides and O₂ were compared with measured ones, at 298 K and with r²SCAN's harmonic modes. HSE06's were too high by 0.29 eV for each added O (a root mean square; 49% of their size), which misses our bar of 0.2 eV, DD-PBE0's by 49%, HISS's by 41% and r²SCAN's by 27%. HSE06's changes between metals were off by 17% of the measured changes, within our bar of 50%. HSE06's gap of amorphous InGaZnO₄ is 21% under measured ones, and DD-PBE0's and HISS's are 8 to 9% over.", "cell": {"atoms": "In36 Ga12 Zn24 O96", "side_Å": 13.01, "film's_density_g/cm³": 6.19}, "site": "cell 5, site 82, an O that was chosen at random, apart from its cell's others", "cell's_gap_eV": {"r²SCAN": 1.22, "HSE06": 2.31, "DD-PBE0": 3.1, "HISS": 3.22, "HSE06, relaxed": 2.38}, "calculated_static_permittivity_in_the_correction": 13.9, "charges": [{"charge": "0", "starting_structures": "48", "it_is": "a peroxide ion", "bonds": ["O–O at 1.487 Å"], "its_anions": [{"atom": "O", "its_metals_(and_how_many_O_each_has)": "Ga at 1.86 Å (4 O), In at 2.27 Å (6 O)", "Bader_charge_e": -0.74}, {"atom": "O", "its_metals_(and_how_many_O_each_has)": "Zn at 2.02 Å (4 O), In at 2.32 Å (5 O)", "Bader_charge_e": -0.7}], "from_the_chosen_site_Å": 3.62, "film's_change": {"furthest_move": "O by 0.54 Å", "move_over_0.5_Å": "1 O", "bonds_broken": "1 Zn–O"}, "atoms_within_3.5_Å_xyz": "O 0.03 0.43 0.60; O -0.03 -0.43 -0.60; Ga 0.49 -0.74 1.97; Zn 1.65 0.14 -1.56; In -2.12 0.02 -1.49; In -0.09 2.63 0.03; O 1.73 2.02 -1.12; O -1.46 1.98 -1.55; O -0.92 -1.89 2.21; O 2.09 -1.55 1.72; O -3.06 -0.70 0.23; In -0.42 -3.02 -1.08; O -2.05 2.39 1.08; O -1.51 -1.76 -2.39; Zn -3.02 0.69 1.62", "its_own_atoms'_wavenumbers_cm⁻¹": [866, 606, 385, 315, 241, 193], "formation_energy_eV": {"r²SCAN": 0.53, "HSE06": 0.72, "DD-PBE0": 0.71, "HISS": 0.62, "HSE06, relaxed": 0.71}, "to_add_for_a_free_energy_eV": {"against": "0.2 bar of O₂"}}, {"charge": "−1", "starting_structures": "17, of which 5 spread the hole over many atoms", "its_anions": [{"atom": "O", "its_metals_(and_how_many_O_each_has)": "Ga at 1.80 Å (4 O), Zn at 1.97 Å (4 O), In at 2.14 Å (6 O)", "Bader_charge_e": -1.28}], "atoms_with_at_least_0.1_of_the_hole's_spin": [{"atom": "O", "its_metals_(and_how_many_O_each_has)": "Zn at 1.96 Å (4 O), Zn at 2.09 Å (4 O), In at 2.12 Å (5 O)", "Bader_charge_e": -0.99, "spin": 0.5, "is_the_defect's_own_atom": false}, {"atom": "O", "its_metals_(and_how_many_O_each_has)": "Zn at 1.90 Å (4 O), Zn at 1.95 Å (4 O), In at 2.06 Å (5 O)", "Bader_charge_e": -1.15, "spin": 0.23, "from_the_first_Å": 2.62, "is_the_defect's_own_atom": false}], "from_the_chosen_site_Å": 2.6, "film's_change": {"furthest_move": "O by 1.32 Å", "move_over_0.5_Å": "6 O, 2 Zn and 1 Ga", "bonds_broken": "2 In–O, 2 Ga–O and 3 Zn–O", "bonds_made": "4 In–O, 1 Ga–O and 1 Zn–O"}, "atoms_within_3.5_Å_xyz": "O 0.00 0.00 0.00; Ga 0.56 -1.70 -0.19; Zn -1.96 -0.19 0.18; In 0.09 1.70 -1.30; O -1.96 1.72 -0.39; O 0.28 -1.84 -2.09; O -0.75 -2.76 0.63; O 1.14 -1.13 2.48; O 1.60 2.50 -0.15; O -2.55 -1.34 -1.29; O -2.45 -0.90 1.92; O 1.88 0.97 -2.47; O 2.21 -2.41 0.10; Zn -0.73 -1.83 2.64; O -1.28 1.03 -2.94; Zn -1.97 2.58 1.24", "formation_energy_eV": {"r²SCAN": 0.29, "HSE06": 0.66, "DD-PBE0": 0.31, "HISS": 0.14, "HSE06, relaxed": 0.56}, "of_which_the_images'_correction_in_r²SCAN_eV": 0.08, "the_hole_as_it_relaxed_in_HSE06_directly,_with_that_method's_lengths_and_spins": {"its_anions": [{"atom": "O", "its_metals_(and_how_many_O_each_has)": "Ga at 1.79 Å (4 O), Zn at 1.98 Å (4 O), In at 2.13 Å (6 O)"}], "atoms_with_at_least_0.1_of_the_hole's_spin": [{"atom": "O", "its_metals_(and_how_many_O_each_has)": "Zn at 1.99 Å (4 O), In at 2.12 Å (5 O)", "spin": 0.77, "is_the_defect's_own_atom": false}, {"atom": "O", "its_metals_(and_how_many_O_each_has)": "Zn at 1.91 Å (4 O), Zn at 1.94 Å (4 O), In at 2.03 Å (4 O)", "spin": 0.17, "from_the_first_Å": 2.46, "is_the_defect's_own_atom": false}], "from_the_chosen_site_Å": 2.65, "from_the_other_charges'_forms_Å": {"0": 1.7, "−2": 0.1}, "film's_change": {"furthest_move": "O by 1.33 Å", "move_over_0.5_Å": "6 O, 2 Zn and 2 Ga", "bonds_broken": "2 In–O, 2 Ga–O and 4 Zn–O", "bonds_made": "4 In–O, 1 Ga–O and 1 Zn–O"}, "formation_energy_eV": {"HSE06, relaxed": 0.57}}}, {"charge": "−2", "starting_structures": "39", "it_is": "an oxide ion", "its_anions": [{"atom": "O", "its_metals_(and_how_many_O_each_has)": "Ga at 1.79 Å (4 O), Zn at 2.00 Å (4 O), In at 2.13 Å (6 O)", "Bader_charge_e": -1.3}], "from_the_chosen_site_Å": 2.73, "film's_change": {"furthest_move": "O by 1.34 Å", "move_over_0.5_Å": "4 O, 1 Ga and 1 Zn", "bonds_broken": "1 In–O, 2 Ga–O and 1 Zn–O", "bonds_made": "4 In–O and 1 Ga–O"}, "atoms_within_3.5_Å_xyz": "O 0.00 0.00 0.00; Ga 0.64 -1.67 -0.12; Zn -1.98 -0.24 0.11; In 0.18 1.68 -1.29; O -1.90 1.72 -0.41; O 0.37 -1.83 -2.03; O -0.63 -2.74 0.75; O 1.32 -1.08 2.46; O 1.71 2.49 -0.14; O -2.35 -0.85 1.93; Zn -0.58 -1.78 2.64; O -1.15 0.99 -2.94; O 1.98 0.98 -2.47; O 2.30 -2.38 0.12; O -2.69 -1.52 -1.25; Zn -1.83 2.61 1.20", "its_own_atoms'_wavenumbers_cm⁻¹": [701, 418, 294], "formation_energy_eV": {"r²SCAN": -0.39, "HSE06": -0.45, "DD-PBE0": -1.15, "HISS": -1.36, "HSE06, relaxed": -0.51}, "of_which_the_images'_correction_in_r²SCAN_eV": 0.35, "to_add_for_a_free_energy_eV": {"against": "0.2 bar of O₂"}}], "between_the_charges'_forms_in_r²SCAN_Å": {"0 and −1": 1.7, "0 and −2": 1.8, "−1 and −2": 0.1}, "levels_from_the_conduction_edge_eV": {"(0/−2)": {"r²SCAN": -0.46, "HSE06": -0.59, "DD-PBE0": -0.93, "HISS": -0.99, "HSE06, relaxed": -0.61}, "(0/−1)": {"r²SCAN": -0.23, "HSE06": -0.06, "DD-PBE0": -0.39, "HISS": -0.48, "HSE06, relaxed": -0.15}, "(−1/−2)": {"r²SCAN": -0.68, "HSE06": -1.11, "DD-PBE0": -1.46, "HISS": -1.49, "HSE06, relaxed": -1.07}}, "those_levels_over_the_valence_edge_eV": {"(0/−2)": {"r²SCAN": 0.76, "HSE06": 1.73, "DD-PBE0": 2.17, "HISS": 2.23, "HSE06, relaxed": 1.77}, "(0/−1)": {"r²SCAN": 0.98, "HSE06": 2.25, "DD-PBE0": 2.71, "HISS": 2.74, "HSE06, relaxed": 2.23}, "(−1/−2)": {"r²SCAN": 0.53, "HSE06": 1.2, "DD-PBE0": 1.64, "HISS": 1.73, "HSE06, relaxed": 1.31}}, "correlation_energy_U,_the_second_electron's_level_less_the_first's_eV": {"r²SCAN": -0.45, "HSE06": -1.05, "DD-PBE0": -1.07, "HISS": -1.02, "HSE06, relaxed": -0.92}, "stablest_of_these_charges_at_the_conduction_edge,_before_any_hop": {"r²SCAN": "−2", "HSE06": "−2", "DD-PBE0": "−2", "HISS": "−2", "HSE06, relaxed": "−2"}, "those_methods_agree_on_it": true, "notes": ["At charge −2, this is the form into which it settled while its hops were searched, 0.11 eV under the first search's lowest in r²SCAN."], "note_on_the_runs": "A run of rough relaxations has up to four, with the time of all and the steps of the longest.", "run_times": ["rough r²SCAN relaxations of a search, in our DFT code, 51 runs (168 to 169 atoms): 161 to 2,789 s each on 4 vCPUs (AMD EPYC, AMD EPYC 9755, Intel Xeon).", "relaxations with a learned potential, and not DFT, 2 runs (169 atoms): 8 s each on one shared H100.", "r²SCAN relaxation and single point, in our DFT code, 7 runs (168 to 169 atoms): 179 to 642 s each on 8 vCPUs (AMD EPYC, AMD EPYC 9755, Intel Xeon).", "single points in HSE06, DD-PBE0, HISS, with the search for lower states, in our DFT code, 6 runs (169 atoms): 39 to 136 s each on one H100.", "HSE06 relaxation and single point, in our DFT code, 8 runs (169 atoms): 22 to 64 s each on one H100.", "r²SCAN force constants by finite differences, in our DFT code, 4 runs (168 to 169 atoms): 237 to 702 s each on 8 vCPUs (AMD EPYC, AMD EPYC 9755, Intel Xeon).", "the molecule O₂ in each method, in our DFT code (2 atoms): 46 s on one H200.", "rough r²SCAN relaxations of a search, in our DFT code (168 atoms): 72 s on 8 vCPUs (AMD EPYC).", "single points in HSE06, DD-PBE0, HISS, with the search for lower states, in our DFT code (168 atoms): 47 s on one H200.", "HSE06 relaxation and single point, in our DFT code (168 atoms): 25 s on one H200.", "single points in r²SCAN, HSE06, DD-PBE0, HISS, with the search for lower states, in our DFT code (168 atoms): 123 s on one H200.", "single points in HSE06, with the search for lower states, in our DFT code (168 atoms): 37 s on one H200."]}